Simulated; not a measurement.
{"conductor": "CoSi2 (fluorite)", "boundary": "Σ67 (337)[1-10] symmetric tilt boundary", "disorientation_deg": 60.5, "series": ["The resistance of grain boundaries in CoSi2 (fluorite): symmetric tilt about [1-10]", "The resistance of the Σ67 (337)[1-10] symmetric tilt boundary in cubic conductors"], "method": "Landauer transmission at zero bias between two semi-infinite perfect crystals, from plane-wave PAW DFT in our DFT code, in r²SCAN, PBEsol and LAK (the meta-GGA of Lebeda, Aschebrock and Kümmel), all on one structure. The junction's potential comes from a slab of 511 atoms, with about 15 Å or more of each crystal, k-points that span 57 Å or more, Fermi–Dirac occupations at 300 K and no search for lower electronic states. Each crystal's potential comes from a bulk run of its own. The plane waves fade out smoothly around 510 eV in r²SCAN, 390 eV in PBEsol and 570 eV in LAK. The conductance per area, G, is averaged over the electrons' energies at 300 K, with the atoms at rest, and is summed over 184 inequivalent k-points in r²SCAN, which the program refined. With G₁ and G₂ the perfect crystals' ballistic conductances, the specific resistance is 1/G − (1/G₁ + 1/G₂)/2, a formula that takes the arriving electrons' directions to be randomised. 1 fΩ m² is 10⁻¹⁵ Ω m². In r²SCAN, PBEsol and LAK we left out the program's second self-consistent run, at 300 K and on refined k-points.", "structure_found_by": "The clean boundary is flat, ordered and at 0 K. 3,199 trials on interatomic potentials, ranked by the learned potential PET-MAD, proposed its forms, at the crystal's own composition. r²SCAN relaxed the best in a periodic bicrystal, whose boundaries are about 13 Å apart, and this is the lowest that ended soundly, or the simplest that ties with it. It was then set between two perfect crystals at r²SCAN's lattice, which were held at the offset of that bicrystal's grains, and r²SCAN relaxed the 26 Å between them again, in a slab with about 7 Å or more of each.", "tests": "On 15 ordered grain boundaries in 11 conductors, 25 Å of each crystal in the slab changed the resistance by at most 0.5%. Relaxing a region about 10 Å thicker around each of those boundaries changed its resistance by at most 2%. As a second code, SIESTA with TBtrans repeated 200 of our smaller ordered boundaries in PBEsol, on the same structures and by the same formula. Of those, 95 had a guest, and 183 were drawn at random. It gave no result on 2 more. Our DFT code's whole resistance differed from SIESTA's by a median 1.3%, and by at most 20%.", "lab_check": "We found no usable measurement of the resistance of a boundary or fault in such a compound. On elemental metals' clean boundaries this method missed its lab check, as in earlier studies, since real polycrystals resisted up to several times as much.", "doubts": ["Some of these results are doubtful; see the notes after them."], "results": {"r²SCAN": {"specific_resistance_fOhm_m2": 1.46, "conductance_per_fOhm_m2": 0.3707, "perfect_crystal's_ballistic_conductance_per_fOhm_m2": 0.807, "percent_of_channels_reflected": 54.1, "program's_estimate_of_the_k_sum's_error_in_the_conductance_percent": 0.7}, "PBEsol": {"specific_resistance_fOhm_m2": 1.38, "conductance_per_fOhm_m2": 0.3831, "perfect_crystal's_ballistic_conductance_per_fOhm_m2": 0.815, "percent_of_channels_reflected": 53.0, "program's_estimate_of_the_k_sum's_error_in_the_conductance_percent": 0.6}, "LAK": {"specific_resistance_fOhm_m2": 1.53, "conductance_per_fOhm_m2": 0.3593, "perfect_crystal's_ballistic_conductance_per_fOhm_m2": 0.801, "percent_of_channels_reflected": 55.1, "program's_estimate_of_the_k_sum's_error_in_the_conductance_percent": 0.7}}, "range_across_methods_as_percent_of_their_mean": 10.4, "resistivity_that_one_such_boundary_across_a_line_every_10_nm_would_add_uOhm_cm": {"r²SCAN": 14.6, "PBEsol": 13.8, "LAK": 15.3}, "copper_calculated_likewise": {"boundary": "Σ5 (210)[001] symmetric tilt boundary", "specific_resistance_fOhm_m2": {"r²SCAN": 0.142, "PBEsol": 0.14, "LAK": 0.146}, "this_boundary's_over_that": {"r²SCAN": 10, "PBEsol": 9.9, "LAK": 10}}, "the_boundary": {"about": "In r²SCAN, for the clean boundary in the periodic bicrystal. A bond joins unlike atoms within 2.88 Å. An atom is disturbed if its neighbours lie, as a root mean square, over a tenth of the shortest bond from their places in either grain. The grains are distorted even in their middles, so the bicrystal's two boundaries interact. ", "lattice_constants_A": [5.316, 5.316, 5.316], "energy_J_m2": 1.049, "excess_volume_A3_per_A2": 0.12, "repeat's_area_A2": 115.6, "the_boundary's_plane_is": "no mirror or glide plane", "disturbed_atoms_per_nm2": 46.7, "net_bonds_missing_per_nm2": 2.6, "shortest_distances_A": {"bicrystal": {"Co–Co": 2.45, "Co–Si": 2.18, "Si–Si": 2.25}, "bulk": {"Co–Co": 3.76, "Co–Si": 2.3, "Si–Si": 2.66}}}, "its_electrons": {"method": "r²SCAN", "percent_reflected_at_0.15_eV_below_the_Fermi_level_at_it_and_0.15_eV_above": [53, 54, 55]}, "structure": {"repeat_in_the_plane_A": [[7.5173, 0.0, 0.0], [1.8793, 15.383, 0.0]], "lower_crystal": {"fills_the_heights_below_A": 0.729, "vectors_A": [[-3.7587, 0.0, 0.0], [1.8793, -15.383, 0.0], [-1.8793, 6.1991, 0.6494]], "atoms_A": [["Co", 2.819, 8.927, 4.545], ["Si", 2.819, 9.846, 6.655], ["Si", 2.819, 11.682, 10.876]]}, "atoms_between_A": [["Si", 2.818, 0.2, 0.807], ["Si", 6.577, 0.2, 0.807], ["Si", 4.698, 10.994, 1.144], ["Si", 8.457, 10.994, 1.146], ["Co", 8.457, 8.703, 1.317], ["Co", 4.699, 8.703, 1.318], ["Si", 0.939, 6.41, 1.464], ["Si", 4.698, 6.41, 1.464], ["Si", 0.939, 1.794, 1.758], ["Si", 4.698, 1.794, 1.759], ["Co", 6.577, 14.875, 1.924], ["Co", 2.818, 14.875, 1.924], ["Si", 6.577, 12.576, 2.127], ["Si", 2.818, 12.576, 2.128], ["Si", 6.578, 8.025, 2.474], ["Si", 2.819, 8.025, 2.474], ["Co", 2.819, 5.722, 2.598], ["Co", 6.577, 5.721, 2.597], ["Si", 2.818, 3.429, 2.74], ["Si", 6.577, 3.428, 2.741], ["Si", 4.698, 14.169, 3.04], ["Si", 8.456, 14.168, 3.04], ["Co", 8.456, 11.884, 3.283], ["Co", 4.698, 11.884, 3.281], ["Si", 8.457, 9.595, 3.454], ["Si", 4.698, 9.596, 3.454], ["Si", 0.94, 5.027, 3.725], ["Si", 4.699, 5.028, 3.727], ["Co", 4.697, 2.723, 3.858], ["Co", 0.939, 2.722, 3.857], ["Si", 4.696, 0.421, 4.013], ["Si", 0.94, 0.42, 4.012], ["Si", 6.577, 11.218, 4.451], ["Si", 2.819, 11.218, 4.45], ["Co", 2.82, 8.933, 4.62], ["Co", 6.577, 8.932, 4.62], ["Si", 2.819, 6.641, 4.708], ["Si", 6.578, 6.641, 4.708], ["Si", 2.819, 2.004, 4.962], ["Si", 6.577, 2.003, 4.962], ["Co", 8.456, 15.085, 5.117], ["Co", 4.698, 15.084, 5.121], ["Si", 8.456, 12.783, 5.407], ["Si", 4.698, 12.784, 5.404], ["Si", 8.457, 8.268, 5.781], ["Si", 4.699, 8.272, 5.787], ["Co", 4.698, 5.959, 5.838], ["Co", 0.939, 5.955, 5.836], ["Si", 4.697, 3.656, 5.951], ["Si", 0.939, 3.654, 5.95], ["Si", 6.579, 14.384, 6.227], ["Si", 2.816, 14.383, 6.225], ["Co", 2.822, 12.112, 6.601], ["Co", 6.574, 12.112, 6.6], ["Si", 2.82, 9.816, 6.765], ["Si", 6.577, 9.816, 6.765], ["Si", 6.578, 5.244, 6.948], ["Si", 2.819, 5.246, 6.948], ["Co", 6.577, 2.929, 7.052], ["Co", 2.818, 2.929, 7.052], ["Si", 2.819, 0.62, 7.21], ["Si", 6.577, 0.617, 7.213], ["Si", 8.456, 11.443, 7.774], ["Si", 4.698, 11.448, 7.79], ["Si", 4.698, 6.869, 7.948], ["Si", 0.939, 6.864, 7.946], ["Co", 8.457, 9.16, 7.968], ["Co", 4.699, 9.169, 7.98], ["Si", 0.938, 2.182, 8.12], ["Si", 4.699, 2.187, 8.124], ["Co", 2.82, 15.242, 8.311], ["Co", 6.576, 15.246, 8.314], ["Si", 2.824, 12.959, 8.744], ["Si", 6.572, 12.962, 8.743], ["Co", 2.82, 6.197, 9.061], ["Co", 6.576, 6.192, 9.061], ["Si", 2.819, 3.886, 9.13], ["Si", 6.577, 3.88, 9.132], ["Si", 2.819, 8.507, 9.132], ["Si", 6.577, 8.505, 9.132], ["Si", 4.698, 14.586, 9.433], ["Si", 8.457, 14.585, 9.446], ["Co", 8.456, 12.301, 9.972], ["Co", 4.698, 12.316, 10.022], ["Si", 8.457, 10.012, 10.122], ["Si", 4.698, 10.017, 10.142], ["Si", 0.94, 5.44, 10.139], ["Si", 4.697, 5.455, 10.153], ["Co", 0.948, 3.118, 10.197], ["Co", 4.689, 3.128, 10.202], ["Si", 0.951, 0.864, 10.328], ["Si", 4.686, 0.87, 10.33], ["Si", 2.819, 7.025, 11.203], ["Si", 6.576, 7.026, 11.204], ["Si", 2.815, 11.675, 11.196], ["Si", 6.581, 11.675, 11.197], ["Si", 6.577, 2.497, 11.348], ["Si", 2.82, 2.446, 11.356], ["Co", 6.586, 9.39, 11.443], ["Co", 2.81, 9.389, 11.444], ["Co", 6.577, 0.201, 11.476], ["Co", 2.819, 0.119, 11.503], ["Si", 8.456, 13.276, 12.013], ["Si", 4.698, 13.211, 12.136], ["Co", 0.939, 6.255, 12.223], ["Co", 4.697, 6.284, 12.247], ["Si", 0.957, 3.96, 12.245], ["Si", 4.682, 3.974, 12.246], ["Si", 8.457, 8.5, 12.412], ["Si", 4.697, 8.541, 12.429], ["Si", 6.594, 14.913, 12.42], ["Si", 2.801, 14.915, 12.42], ["Si", 2.816, 5.709, 13.5], ["Si", 6.575, 1.17, 13.512], ["Si", 6.708, 10.376, 13.514], ["Si", 2.689, 10.377, 13.515], ["Si", 6.58, 5.761, 13.523], ["Si", 2.821, 1.1, 13.545], ["Co", 6.575, 3.45, 13.508], ["Co", 2.824, 3.375, 13.529], ["Co", 2.737, 12.811, 13.561], ["Co", 6.659, 12.81, 13.562], ["Co", 0.95, 6.613, 14.632], ["Co", 4.691, 6.674, 14.631], ["Si", 6.585, 15.031, 14.669], ["Si", 2.811, 15.032, 14.669], ["Si", 0.947, 4.239, 14.697], ["Si", 4.693, 4.261, 14.695], ["Si", 4.697, 8.975, 14.845], ["Si", 8.458, 8.852, 14.863], ["Co", 8.456, 11.254, 14.896], ["Si", 4.698, 13.279, 14.842], ["Si", 8.456, 13.492, 15.014], ["Co", 2.819, 0.145, 15.625], ["Co", 6.577, 0.341, 15.598], ["Si", 2.819, 2.597, 15.684], ["Si", 6.578, 2.675, 15.676], ["Co", 2.797, 9.725, 15.802], ["Co", 6.599, 9.719, 15.8], ["Si", 6.573, 7.329, 15.785], ["Si", 2.825, 7.335, 15.796], ["Si", 6.517, 11.986, 16.012], ["Si", 2.878, 11.989, 16.013], ["Si", 4.694, 1.119, 16.716], ["Si", 0.943, 1.117, 16.718], ["Co", 4.687, 3.404, 16.758], ["Co", 0.952, 3.4, 16.765], ["Si", 4.695, 5.752, 16.794], ["Si", 0.944, 5.743, 16.8], ["Si", 4.699, 10.39, 17.035], ["Si", 8.456, 10.313, 17.124], ["Co", 8.456, 12.633, 17.142], ["Co", 4.698, 12.779, 17.1], ["Si", 8.457, 14.916, 17.711], ["Si", 4.698, 14.96, 17.787], ["Si", 6.576, 4.154, 17.859], ["Si", 2.821, 4.165, 17.866], ["Co", 6.574, 6.463, 17.906], ["Co", 2.824, 6.472, 17.917], ["Si", 6.579, 8.761, 18.004], ["Si", 2.818, 8.768, 18.006], ["Si", 2.804, 13.312, 18.419], ["Si", 6.591, 13.313, 18.419], ["Co", 0.929, 0.224, 18.794], ["Co", 4.708, 0.228, 18.793], ["Si", 4.701, 2.535, 18.896], ["Si", 0.938, 2.532, 18.898], ["Co", 4.7, 9.477, 19.129], ["Si", 0.937, 7.141, 19.069], ["Co", 8.456, 9.438, 19.188], ["Si", 4.701, 7.157, 19.07], ["Si", 4.698, 11.763, 19.324], ["Si", 8.457, 11.732, 19.367], ["Si", 6.577, 0.964, 19.885], ["Si", 2.818, 0.965, 19.895], ["Co", 2.819, 3.26, 19.983], ["Co", 6.578, 3.263, 19.982], ["Si", 6.576, 5.567, 20.058], ["Si", 2.821, 5.567, 20.061], ["Si", 6.573, 10.111, 20.353], ["Si", 2.823, 10.111, 20.353], ["Co", 2.822, 12.403, 20.511], ["Co", 6.574, 12.403, 20.511], ["Si", 2.819, 14.684, 20.852], ["Si", 6.577, 14.685, 20.85], ["Si", 0.939, 3.955, 21.099], ["Si", 4.698, 3.962, 21.098], ["Co", 4.699, 6.26, 21.197], ["Co", 0.939, 6.248, 21.199], ["Si", 4.699, 8.558, 21.298], ["Si", 8.457, 8.541, 21.331], ["Si", 4.698, 13.088, 21.696], ["Si", 8.457, 13.088, 21.697], ["Co", 6.576, 0.009, 21.957], ["Co", 2.819, 0.01, 21.961], ["Si", 6.577, 2.322, 22.087], ["Si", 2.819, 2.324, 22.092], ["Si", 6.577, 6.923, 22.349], ["Si", 2.82, 6.924, 22.348], ["Co", 2.823, 9.211, 22.479], ["Co", 6.574, 9.211, 22.479], ["Si", 2.82, 11.502, 22.646], ["Si", 6.576, 11.502, 22.646], ["Si", 0.938, 0.725, 23.062], ["Si", 4.698, 0.726, 23.062], ["Co", 4.698, 3.026, 23.2], ["Co", 0.939, 3.024, 23.201], ["Si", 4.699, 5.329, 23.321], ["Si", 0.94, 5.326, 23.324], ["Si", 4.698, 9.888, 23.632], ["Si", 8.457, 9.885, 23.631], ["Co", 8.457, 12.175, 23.807], ["Co", 4.698, 12.178, 23.81], ["Si", 8.457, 14.463, 24.033], ["Si", 4.698, 14.464, 24.036], ["Si", 6.577, 3.717, 24.326], ["Si", 2.819, 3.718, 24.326], ["Co", 2.819, 6.007, 24.467], ["Co", 6.578, 6.007, 24.467], ["Si", 2.82, 8.305, 24.61], ["Si", 6.578, 8.305, 24.61], ["Si", 2.817, 12.871, 24.953], ["Si", 6.578, 12.871, 24.953], ["Co", 6.578, 15.17, 25.148], ["Co", 2.817, 15.17, 25.148], ["Si", 4.699, 2.09, 25.303], ["Si", 0.94, 2.089, 25.304], ["Si", 4.698, 6.691, 25.605], ["Si", 0.94, 6.691, 25.605], ["Co", 8.457, 8.985, 25.761], ["Co", 4.699, 8.985, 25.761], ["Si", 8.457, 11.276, 25.934], ["Si", 4.699, 11.275, 25.935], ["Si", 6.577, 0.488, 26.267], ["Si", 2.818, 0.488, 26.267]], "upper_crystal": {"fills_the_heights_above_A": 26.342, "vectors_A": [[3.7587, 0.0, 0.0], [-1.8793, 15.383, 0.0], [1.8793, -6.1991, 0.6494]], "atoms_A": [["Co", 6.578, 6.456, 17.981], ["Si", 6.578, 5.537, 20.092], ["Si", 6.578, 3.701, 24.313]]}}, "notes_on_the_results": {"doubts": ["Few or none of the search's random starts led straight to this form, so a lower one may well exist.", "The bicrystal in which it was searched was distorted even in its grains' middles, so thicker grains may have another form.", "An atom moved by 0.2 Å in the last relaxation, so this form differs from the bicrystal's."]}, "run_times": ["r²SCAN relaxation between two leads, in our DFT code (363 atoms): 1,894 s on 32 vCPUs (Intel Xeon).", "r²SCAN transmission in our DFT code (511 atoms): 924 s on one H100.", "PBEsol transmission in our DFT code (511 atoms): 669 s on one H100.", "LAK transmission in our DFT code (511 atoms): 2,833 s on one H100."]}